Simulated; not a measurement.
{"film": "amorphous SiOCN with 11% H", "gas": "CH₃OH", "bond": "Si–C", "reaction": "Si–C + CH₃OH → Si–OCH₃ + H–C", "method": "Plane-wave PAW DFT in VASP 6.6.1, at Γ, in fixed periodic cells with one molecule and no spin. The learned potential PET-MAD, with D3(BJ), proposed paths from each bond's roomiest sides, chose the bonds that DFT repeats, and chose the optimiser's steps. r²SCAN+rVV10 converged every minimum and saddle on its own forces at 400 eV, and relaxed down both sides of each saddle. Vibrations, and the energies that an outcome or a doubt quotes, are also at those settings. The other energies are single points at those structures, at 600 eV and with harder PAW datasets for most non-metals, in r²SCAN+rVV10, r²SCAN, rev-vdW-DF2 and PBE0-D3(BJ), of which the last three may prefer other structures. The top and the products were also tried as a triplet and with opposed spins, in r²SCAN+rVV10.", "cells": "The film is modelled by 5 periodic cells, with no surface, which were chosen from 12 for a low energy and a wide gap. Each was built from chosen groups, with no dangling bond, by Wooten, Winer and Weaire's bond switching on our own rough springs, at a chosen 2.25 g/cm³, so its chemistry is assumed, and a deposited film has more defects. The learned potential PET-MAD-S 1.6 then relaxed each, with or without a brief anneal, and kept whichever of 40 or more local disturbances lowered it, and r²SCAN+rVV10 relaxed it to zero stress. This record uses 3 of them, with their atoms relaxed again in VASP.", "atoms_in_a_cell": {"Si": 40, "O": 40, "N": 18, "C": 10, "H": 14}, "check_against_measurements": "These reactions missed our check against the literature, which is thin, and covers only H₂O and H₂ at Si–O, Ge–O, Si–Si and Si–N. With zero-point energies, r²SCAN+rVV10's lowest energies of reaction were 0.5 to 1.6 eV under four measured enthalpies, in silica, a sodium silicate and amorphous silicon, with one sign right. That mean error of 1.1 eV, or 530% of their size, misses both our first mark of 35% and the looser 0.3 eV that replaced it. Looking afterwards, we found each measured value between our lowest and typical ones, so these quickly made cells' most strained bonds are probably weaker than those that such measurements see. Only two of three measured orders were right, as H₂ came out harder to free from silicon than from its nitride. Two barriers met their mark of 25% on average, which says little: H₂'s release from silicon was 36% too high, and SiO₂'s typical barrier for H₂O matched a value that a model only extrapolates from the growth of cracks.", "known_errors": "In 14 such reactions of small molecules, all four functionals put the top too low against CCSD(T), by 0.16 to 0.23 eV on average (12 to 18%). So their agreement doesn't bound the error, and a rate may be 10³ to 10⁴ times too high at 25 °C, though tunnelling would raise the true one. Their energies of reaction were 0.03 to 0.05 eV off (4 to 8%). At 26 bonds in films, none of them a sulphide or selenide, our second DFT code agreed in r²SCAN+rVV10 to about 0.01 eV (1 to 2%). So did a 2×2×2 mesh, but for In₂O₃ and silicon's Si–Si, where it was 0.05 to 0.08 eV higher (3 to 13%). The search can miss the molecule's lowest pose near a bond, which leaves a barrier too low. The rest is by the learned potential. In a cell twice as wide, tops moved by 0.05 eV on average (3%) and products by 0.08 eV (13%), mostly down. The choice of random bonds leaves a typical value unsure by about 0.2 eV (11% of a top, and 27% of an energy of reaction), and a lowest value depends on these cells' few most strained bonds. In eight cases of silicon's compounds with no metal, a search with twice the effort moved no lowest or median top or energy of reaction by over 0.07 eV (7% of their mean size).", "definitions": "The molecule H–Y splits across one of the film's bonds M–X, to give M–Y and X–H. Here M is Si, X is C, and Y is the molecule's O. Energies over the free gas include the strain of making room in a cell of fixed volume, which a surface would spare, and which can outweigh the bonds' own energies in a dense film or for a large molecule. The molecule reacts alone, inside the film. A second molecule, a surface, a charge or a radical can lower the barrier greatly. Other reactions, as where H goes to an atom that isn't bonded to M, weren't searched, and may be easier or end lower. These products too may lie lower once they have moved further apart. The top is the path's highest saddle, and the barrier counts from the lowest minimum found before it, which is usually the intact molecule near the bond or bound to M. Its way through the film to that minimum isn't included, and may be the slower step. The potential also proposed other forms of the molecule and of the products near the path's two ends, and the ways between those and the path weren't followed. The energy of reaction is that of the products' lowest form found. Where the film relaxed lower once the gas was taken away, energies count from that. Rates are for one bond, by harmonic transition-state theory, with no tunnelling or back reaction. Only the molecule, M, X and X's own H vibrate, none more softly than 60 cm⁻¹. A prefactor goes with the barrier as given, and so holds the zero-point term. The rate at 1 bar is the rate once there times the chance that a molecule is there, in equilibrium with an ideal gas, and free energies have each gas at 1 bar. The film needn't last at these temperatures.", "search": "The cells have 90 such bonds. The potential searched 24 at random, and 24 more whose tops or products were their cell's lowest in a quicker look at the rest. At the random ones it found a saddle at 17, products that didn't last at 4 and no path at 3. Those counts aren't DFT's. At each bond with a barrier the potential then tried eight more poses of the intact molecule, and any in which the film had moved far or settled was passed over. DFT relaxed the lowest if it looked likely to add at least 0.08 eV and a tenth to the barrier, beyond any lasting change of the film at the path's start. ", "summary_eV": {"the lowest top over the free gas": {"r²SCAN+rVV10": 0.37, "r²SCAN": 0.78, "rev-vdW-DF2": 0.69, "PBE0-D3(BJ)": 0.4}, "the barrier at the bond with the lowest top": {"r²SCAN+rVV10": 0.11, "r²SCAN": 0.1, "rev-vdW-DF2": 0.18, "PBE0-D3(BJ)": 0.12}, "the lowest energy of reaction": {"r²SCAN+rVV10": -3.23, "r²SCAN": -2.86, "rev-vdW-DF2": -2.64, "PBE0-D3(BJ)": -3.3}, "a typical top over the free gas": {"r²SCAN+rVV10": 2.24, "r²SCAN": 2.66, "rev-vdW-DF2": 2.28, "PBE0-D3(BJ)": 2.36, "note": "It's over 3 bonds."}, "a typical barrier": {"r²SCAN+rVV10": 2.79, "r²SCAN": 2.83, "rev-vdW-DF2": 2.77, "PBE0-D3(BJ)": 2.87, "note": "It's over 3 bonds."}, "a typical energy of reaction": {"r²SCAN+rVV10": 0.74, "r²SCAN": 1.16, "rev-vdW-DF2": 0.94, "PBE0-D3(BJ)": 0.81, "note": "It's over 3 bonds."}}, "methods_agree_on": {"the sign of the lowest energy of reaction": true, "the sign of a typical energy of reaction": true, "the order of the bonds' tops": true, "the order of their energies of reaction": true}, "bonds": [{"cell": 1, "atoms_M_and_X": [9, 96], "chosen_for": "a low top", "outcome": "The path has one saddle. The barrier counts from another minimum of the molecule's, which lies 0.31 eV under the path's start.", "over_the_free_gas_and_the_bare_film_eV": {"before the top": {"r²SCAN+rVV10": -0.8, "r²SCAN": -0.42, "rev-vdW-DF2": -0.71, "PBE0-D3(BJ)": -0.73}, "top": {"r²SCAN+rVV10": 1.09, "r²SCAN": 1.47, "rev-vdW-DF2": 1.2, "PBE0-D3(BJ)": 1.19}, "products": {"r²SCAN+rVV10": 0.12, "r²SCAN": 0.48, "rev-vdW-DF2": 0.34, "PBE0-D3(BJ)": 0.21}}, "barrier_eV": {"r²SCAN+rVV10": 1.9, "r²SCAN": 1.89, "rev-vdW-DF2": 1.91, "PBE0-D3(BJ)": 1.92}, "r²SCAN+rVV10": {"zero-point_energies_to_add_eV": {"before the top": 0.06, "top": -0.07, "products": 0.09}, "top's_imaginary_wavenumber_with_the_rest_of_the_film_held_per_cm": 867, "bare_film": {"M's_neighbours_Å": "O 1.67, C 1.86, C 1.88, C 1.91", "X's_neighbours_Å": "Si 1.86, Si 1.87, Si 1.91, Si 1.93", "angles_at_X_from_M_degrees": [106, 107, 122], "distances_Å": {"M–X": 1.91}, "Bader_charges": {"M": 2.88, "X": -2.78}, "gap_at_Γ_eV": {"r²SCAN+rVV10": 4.89, "PBE0-D3(BJ)": 6.67}}, "before the top": {"distances_Å": {"M–X": 1.92, "M–Y": 2.67, "Y–H": 0.98, "X–H": 3.96}, "Bader_charges": {"M": 2.89, "X": -2.78, "Y": -1.2, "H": 0.62}, "Y's_neighbours_Å": "H 0.98, C 1.43", "gap_at_Γ_eV": {"r²SCAN+rVV10": 4.93, "PBE0-D3(BJ)": 6.73}}, "top": {"distances_Å": {"M–X": 2.35, "M–Y": 1.83, "Y–H": 1.28, "X–H": 1.31}, "Bader_charges": {"M": 2.9, "X": -2.53, "Y": -1.3, "H": 0.39}, "gap_at_Γ_eV": {"r²SCAN+rVV10": 4.88, "PBE0-D3(BJ)": 6.64}}, "products": {"distances_Å": {"M–X": 3.24, "M–Y": 1.65, "Y–H": 1.86, "X–H": 1.09}, "Bader_charges": {"M": 2.95, "X": -2.22, "Y": -1.38, "H": 0.07}, "Y's_neighbours_Å": "C 1.43, Si 1.65", "gap_at_Γ_eV": {"r²SCAN+rVV10": 4.91, "PBE0-D3(BJ)": 6.72}}, "atoms_about_M_at_the_top_Å": "Si(M) 0.00 0.00 0.00; O -0.31 -0.98 -1.29; O(Y) -1.43 0.98 -0.57; H(H) -1.71 0.47 0.57; C 1.14 1.48 0.25; C 1.17 -1.34 0.80; C(X) -1.58 -0.10 1.74; H 2.05 1.33 -0.35; H 0.66 2.41 -0.08; C -2.34 0.62 -1.62; Si 0.51 -2.20 -1.97; H -2.77 -0.38 -1.45; H -1.80 0.61 -2.57; O -1.17 -2.93 1.02; Si -0.60 0.19 3.27; Si -2.10 -1.88 1.81; N 0.19 1.68 3.02; O 0.53 -0.96 3.53; Si -2.91 1.32 1.95; H -3.13 1.37 -1.63; N -2.07 2.78 1.53; O -3.60 -1.98 1.25; O -4.12 0.74 1.04; O -2.07 -2.35 3.35; O -1.66 -0.02 4.51", "rates": {"25 °C": {"log10_prefactor_per_s": 14.3, "log10_rate_once_there_per_s": -17.7, "log10_rate_at_1_bar_per_s": -17.7, "its_range_over_the_methods": [-20.3, -17.7], "free_energy_of_reaction_eV": 0.78}, "400 °C": {"log10_prefactor_per_s": 13.1, "log10_rate_once_there_per_s": -1.1, "log10_rate_at_1_bar_per_s": -4.1, "its_range_over_the_methods": [-6.9, -4.1], "free_energy_of_reaction_eV": 1.51}, "900 °C": {"log10_prefactor_per_s": 12.8, "log10_rate_once_there_per_s": 4.6, "log10_rate_at_1_bar_per_s": -0.5, "its_range_over_the_methods": [-2.1, -0.5], "free_energy_of_reaction_eV": 2.45}}}}, {"cell": 2, "atoms_M_and_X": [5, 108], "chosen_for": "being typical", "outcome": "The path has one saddle. The barrier counts from another minimum of the molecule's, which lies 0.20 eV under the path's start.", "over_the_free_gas_and_the_bare_film_eV": {"before the top": {"r²SCAN+rVV10": -0.03, "r²SCAN": 0.4, "rev-vdW-DF2": 0.14, "PBE0-D3(BJ)": 0.06}, "top": {"r²SCAN+rVV10": 1.84, "r²SCAN": 2.28, "rev-vdW-DF2": 1.98, "PBE0-D3(BJ)": 1.96}, "products": {"r²SCAN+rVV10": 0.27, "r²SCAN": 0.7, "rev-vdW-DF2": 0.62, "PBE0-D3(BJ)": 0.3}}, "barrier_eV": {"r²SCAN+rVV10": 1.87, "r²SCAN": 1.88, "rev-vdW-DF2": 1.84, "PBE0-D3(BJ)": 1.9}, "r²SCAN+rVV10": {"zero-point_energies_to_add_eV": {"before the top": 0.1, "top": -0.03, "products": 0.14}, "top's_imaginary_wavenumber_with_the_rest_of_the_film_held_per_cm": 1022, "bare_film": {"M's_neighbours_Å": "O 1.61, O 1.63, N 1.77, C 1.88", "X's_neighbours_Å": "H 1.10, H 1.10, Si 1.87, Si 1.88", "angles_at_X_from_M_degrees": [106, 106, 129], "distances_Å": {"M–X": 1.88}, "Bader_charges": {"M": 3.11, "X": -1.49}, "gap_at_Γ_eV": {"r²SCAN+rVV10": 4.34, "PBE0-D3(BJ)": 6.04}}, "before the top": {"distances_Å": {"M–X": 1.89, "M–Y": 5.07, "Y–H": 0.97, "X–H": 5.69}, "Bader_charges": {"M": 3.1, "X": -1.5, "Y": -1.18, "H": 0.62}, "Y's_neighbours_Å": "H 0.97, C 1.42", "gap_at_Γ_eV": {"r²SCAN+rVV10": 4.48, "PBE0-D3(BJ)": 6.18}}, "top": {"distances_Å": {"M–X": 2.16, "M–Y": 1.83, "Y–H": 1.15, "X–H": 1.42}, "Bader_charges": {"M": 3.14, "X": -1.35, "Y": -1.3, "H": 0.53}, "gap_at_Γ_eV": {"r²SCAN+rVV10": 4.31, "PBE0-D3(BJ)": 6.02}}, "products": {"distances_Å": {"M–X": 3.4, "M–Y": 1.62, "Y–H": 2.1, "X–H": 1.08}, "Bader_charges": {"M": 3.21, "X": -0.76, "Y": -1.4, "H": 0.07}, "Y's_neighbours_Å": "C 1.43, Si 1.62", "gap_at_Γ_eV": {"r²SCAN+rVV10": 4.28, "PBE0-D3(BJ)": 6.0}}, "atoms_about_M_at_the_top_Å": "Si(M) 0.00 0.00 0.00; O 1.53 -0.54 -0.08; O 0.28 1.38 0.89; N -1.20 -0.76 1.12; O(Y) -0.16 1.04 -1.50; H(H) -0.29 -0.02 -1.91; C(X) -0.68 -1.34 -1.55; H -0.52 -2.06 -0.75; H -1.76 -1.26 -1.67; H 1.63 2.00 -1.01; C 0.96 1.86 -1.86; Si -2.71 0.03 1.19; Si -0.12 2.93 0.83; H 1.50 1.35 -2.65; H 0.61 2.84 -2.20; Si 0.00 -2.33 -2.95; O 1.42 -1.79 -3.62; O 0.28 -3.78 -2.25; O -0.11 0.03 -4.52; H -0.99 2.57 -3.62; O -1.08 -2.54 -4.16", "rates": {"25 °C": {"log10_prefactor_per_s": 14.8, "log10_rate_once_there_per_s": -16.7, "log10_rate_at_1_bar_per_s": -26.9, "its_range_over_the_methods": [-34.3, -26.9], "free_energy_of_reaction_eV": 0.97}, "400 °C": {"log10_prefactor_per_s": 13.8, "log10_rate_once_there_per_s": -0.2, "log10_rate_at_1_bar_per_s": -9.8, "its_range_over_the_methods": [-13.0, -9.8], "free_energy_of_reaction_eV": 1.69}, "900 °C": {"log10_prefactor_per_s": 13.4, "log10_rate_once_there_per_s": 5.4, "log10_rate_at_1_bar_per_s": -3.7, "its_range_over_the_methods": [-5.6, -3.7], "free_energy_of_reaction_eV": 2.62}}}}, {"cell": 3, "atoms_M_and_X": [6, 105], "chosen_for": "being typical", "outcome": "The path has one saddle. The barrier counts from another minimum of the molecule's, which lies 0.08 eV under the path's start.", "over_the_free_gas_and_the_bare_film_eV": {"before the top": {"r²SCAN+rVV10": -0.81, "r²SCAN": -0.45, "rev-vdW-DF2": -0.8, "PBE0-D3(BJ)": -0.8}, "top": {"r²SCAN+rVV10": 2.64, "r²SCAN": 3.07, "rev-vdW-DF2": 2.61, "PBE0-D3(BJ)": 2.77}, "products": {"r²SCAN+rVV10": 0.58, "r²SCAN": 1.01, "rev-vdW-DF2": 0.73, "PBE0-D3(BJ)": 0.68}}, "barrier_eV": {"r²SCAN+rVV10": 3.45, "r²SCAN": 3.52, "rev-vdW-DF2": 3.41, "PBE0-D3(BJ)": 3.57}, "r²SCAN+rVV10": {"zero-point_energies_to_add_eV": {"before the top": 0.05, "top": -0.03, "products": 0.14}, "top's_imaginary_wavenumber_with_the_rest_of_the_film_held_per_cm": 1121, "bare_film": {"M's_neighbours_Å": "O 1.68, C 1.84, C 1.89, C 1.95", "X's_neighbours_Å": "H 1.09, H 1.10, Si 1.84, Si 1.86", "angles_at_X_from_M_degrees": [105, 109, 114], "distances_Å": {"M–X": 1.84}, "Bader_charges": {"M": 2.88, "X": -1.48}, "gap_at_Γ_eV": {"r²SCAN+rVV10": 4.68, "PBE0-D3(BJ)": 6.46}}, "before the top": {"distances_Å": {"M–X": 1.84, "M–Y": 5.43, "Y–H": 0.97, "X–H": 5.96}, "Bader_charges": {"M": 2.88, "X": -1.47, "Y": -1.18, "H": 0.62}, "Y's_neighbours_Å": "H 0.97, C 1.44", "gap_at_Γ_eV": {"r²SCAN+rVV10": 4.63, "PBE0-D3(BJ)": 6.43}}, "top": {"distances_Å": {"M–X": 2.27, "M–Y": 1.86, "Y–H": 1.22, "X–H": 1.35}, "Bader_charges": {"M": 2.82, "X": -1.34, "Y": -1.28, "H": 0.46}, "gap_at_Γ_eV": {"r²SCAN+rVV10": 4.5, "PBE0-D3(BJ)": 6.25}}, "products": {"distances_Å": {"M–X": 3.3, "M–Y": 1.63, "Y–H": 2.33, "X–H": 1.09}, "Bader_charges": {"M": 2.97, "X": -0.68, "Y": -1.41, "H": 0.03}, "Y's_neighbours_Å": "C 1.42, Si 1.63", "gap_at_Γ_eV": {"r²SCAN+rVV10": 4.65, "PBE0-D3(BJ)": 6.44}}, "atoms_about_M_at_the_top_Å": "Si(M) 0.00 0.00 0.00; O -0.52 1.22 -1.09; O(Y) 0.56 -0.95 -1.50; H(H) 1.03 -1.51 -0.52; C -1.68 -0.77 0.43; C 0.45 1.19 1.61; C(X) 1.60 -1.46 0.70; H 1.22 -1.63 1.70; C 1.66 -0.50 -2.34; H 2.32 0.16 -1.80; H 1.87 -2.47 0.34; Si 3.11 -0.39 0.54; H 1.26 0.06 -3.18; H 2.19 -1.38 -2.69; O 3.92 -1.07 -0.74; O 3.62 0.01 2.05; H 0.54 -1.23 -4.05; C -0.25 -1.98 -4.14", "rates": {"25 °C": {"log10_prefactor_per_s": 12.4, "log10_rate_once_there_per_s": -45.9, "log10_rate_at_1_bar_per_s": -45.9, "its_range_over_the_methods": [-48.3, -45.2], "free_energy_of_reaction_eV": 1.28}, "400 °C": {"log10_prefactor_per_s": 11.4, "log10_rate_once_there_per_s": -14.4, "log10_rate_at_1_bar_per_s": -16.4, "its_range_over_the_methods": [-19.6, -16.2], "free_energy_of_reaction_eV": 2.01}, "900 °C": {"log10_prefactor_per_s": 11.1, "log10_rate_once_there_per_s": -3.7, "log10_rate_at_1_bar_per_s": -7.8, "its_range_over_the_methods": [-9.6, -7.7], "free_energy_of_reaction_eV": 2.94}}}}, {"cell": 3, "atoms_M_and_X": [14, 105], "chosen_for": "being typical", "outcome": "The path has one saddle. The barrier counts from another minimum of the molecule's, which lies 0.08 eV under the path's start.", "over_the_free_gas_and_the_bare_film_eV": {"before the top": {"r²SCAN+rVV10": -0.81, "r²SCAN": -0.45, "rev-vdW-DF2": -0.8, "PBE0-D3(BJ)": -0.8}, "top": {"r²SCAN+rVV10": 2.24, "r²SCAN": 2.63, "rev-vdW-DF2": 2.26, "PBE0-D3(BJ)": 2.36}, "products": {"r²SCAN+rVV10": 1.36, "r²SCAN": 1.77, "rev-vdW-DF2": 1.46, "PBE0-D3(BJ)": 1.47}}, "barrier_eV": {"r²SCAN+rVV10": 3.05, "r²SCAN": 3.08, "rev-vdW-DF2": 3.06, "PBE0-D3(BJ)": 3.15}, "r²SCAN+rVV10": {"zero-point_energies_to_add_eV": {"before the top": 0.05, "top": -0.07, "products": 0.12}, "top's_imaginary_wavenumber_with_the_rest_of_the_film_held_per_cm": 528, "bare_film": {"M's_neighbours_Å": "O 1.65, O 1.66, N 1.71, C 1.86", "X's_neighbours_Å": "H 1.09, H 1.10, Si 1.84, Si 1.86", "angles_at_X_from_M_degrees": [109, 110, 112], "distances_Å": {"M–X": 1.86}, "Bader_charges": {"M": 3.12, "X": -1.48}, "gap_at_Γ_eV": {"r²SCAN+rVV10": 4.68, "PBE0-D3(BJ)": 6.46}}, "before the top": {"distances_Å": {"M–X": 1.86, "M–Y": 4.07, "Y–H": 0.97, "X–H": 5.93}, "Bader_charges": {"M": 3.12, "X": -1.48, "Y": -1.18, "H": 0.62}, "Y's_neighbours_Å": "H 0.97, C 1.44", "gap_at_Γ_eV": {"r²SCAN+rVV10": 4.63, "PBE0-D3(BJ)": 6.43}}, "top": {"distances_Å": {"M–X": 2.13, "M–Y": 1.92, "Y–H": 1.45, "X–H": 1.21}, "Bader_charges": {"M": 3.16, "X": -1.31, "Y": -1.29, "H": 0.32}, "gap_at_Γ_eV": {"r²SCAN+rVV10": 4.41, "PBE0-D3(BJ)": 6.25}}, "products": {"distances_Å": {"M–X": 3.01, "M–Y": 1.73, "Y–H": 2.46, "X–H": 1.09}, "Bader_charges": {"M": 3.21, "X": -0.65, "Y": -1.43, "H": -0.02}, "Y's_neighbours_Å": "C 1.46, Si 1.73, Si 1.98", "other_bonds_changed": {"made": {"Si–O(Y)": 1}}, "gap_at_Γ_eV": {"r²SCAN+rVV10": 4.6, "PBE0-D3(BJ)": 6.37}}, "atoms_about_M_at_the_top_Å": "Si(M) 0.00 0.00 0.00; O 1.02 -1.08 -0.62; N -0.09 1.68 0.14; O 0.26 -0.05 1.74; H(H) -1.26 -0.88 -0.94; O(Y) -0.72 0.18 -1.77; C(X) -1.81 -1.12 0.11; H -0.29 2.17 -0.73; H -1.41 -1.60 1.00; C 0.08 0.22 -2.95; Si -0.95 2.41 1.45; H 1.08 0.63 -2.75; H -2.29 -1.96 -0.43; Si -3.10 0.19 0.39; H 0.21 -0.79 -3.38; O -3.40 1.06 -1.00; H -0.42 0.84 -3.70; H -2.51 -1.05 -2.88", "rates": {"25 °C": {"log10_prefactor_per_s": 13.8, "log10_rate_once_there_per_s": -37.8, "log10_rate_at_1_bar_per_s": -37.8, "its_range_over_the_methods": [-39.5, -37.8], "free_energy_of_reaction_eV": 2.04}, "400 °C": {"log10_prefactor_per_s": 12.6, "log10_rate_once_there_per_s": -10.2, "log10_rate_at_1_bar_per_s": -12.2, "its_range_over_the_methods": [-15.1, -12.2], "free_energy_of_reaction_eV": 2.78}, "900 °C": {"log10_prefactor_per_s": 12.3, "log10_rate_once_there_per_s": -0.8, "log10_rate_at_1_bar_per_s": -4.9, "its_range_over_the_methods": [-6.6, -4.9], "free_energy_of_reaction_eV": 3.73}}}}, {"cell": 3, "atoms_M_and_X": [27, 108], "chosen_for": "a low top and low products", "outcome": "The path has one saddle.", "over_the_free_gas_and_the_bare_film_eV": {"before the top": {"r²SCAN+rVV10": 0.26, "r²SCAN": 0.68, "rev-vdW-DF2": 0.51, "PBE0-D3(BJ)": 0.27}, "top": {"r²SCAN+rVV10": 0.37, "r²SCAN": 0.78, "rev-vdW-DF2": 0.69, "PBE0-D3(BJ)": 0.4}, "products": {"r²SCAN+rVV10": -3.23, "r²SCAN": -2.86, "rev-vdW-DF2": -2.64, "PBE0-D3(BJ)": -3.3}}, "barrier_eV": {"r²SCAN+rVV10": 0.11, "r²SCAN": 0.1, "rev-vdW-DF2": 0.18, "PBE0-D3(BJ)": 0.12}, "r²SCAN+rVV10": {"zero-point_energies_to_add_eV": {"before the top": 0.14, "top": 0.05, "products": 0.08}, "top's_imaginary_wavenumber_with_the_rest_of_the_film_held_per_cm": 141, "bare_film": {"M's_neighbours_Å": "O 1.65, O 1.68, N 1.76, C 1.98", "X's_neighbours_Å": "H 1.10, H 1.11, Si 1.98, Si 1.98", "angles_at_X_from_M_degrees": [97, 109, 140], "distances_Å": {"M–X": 1.98}, "Bader_charges": {"M": 3.04, "X": -1.33}, "gap_at_Γ_eV": {"r²SCAN+rVV10": 4.68, "PBE0-D3(BJ)": 6.46}}, "before the top": {"distances_Å": {"M–X": 2.1, "M–Y": 1.9, "Y–H": 0.99, "X–H": 2.41}, "Bader_charges": {"M": 3.08, "X": -1.26, "Y": -1.29, "H": 0.66}, "Y's_neighbours_Å": "H 0.99, C 1.47, Si 1.90", "gap_at_Γ_eV": {"r²SCAN+rVV10": 4.73, "PBE0-D3(BJ)": 6.5}}, "top": {"distances_Å": {"M–X": 2.4, "M–Y": 1.84, "Y–H": 1.0, "X–H": 2.01}, "Bader_charges": {"M": 3.06, "X": -1.21, "Y": -1.32, "H": 0.67}, "gap_at_Γ_eV": {"r²SCAN+rVV10": 4.33, "PBE0-D3(BJ)": 5.98}}, "products": {"distances_Å": {"M–X": 3.59, "M–Y": 1.61, "Y–H": 2.15, "X–H": 1.09}, "Bader_charges": {"M": 3.23, "X": -0.8, "Y": -1.4, "H": 0.08}, "Y's_neighbours_Å": "C 1.43, Si 1.61", "gap_at_Γ_eV": {"r²SCAN+rVV10": 4.77, "PBE0-D3(BJ)": 6.56}}, "atoms_about_M_at_the_top_Å": "Si(M) 0.00 0.00 0.00; O 1.45 -0.34 0.71; O -0.15 -1.35 -1.00; N 0.33 1.30 -1.11; O(Y) -1.82 -0.14 0.20; H(H) -1.95 0.56 0.89; C(X) -0.43 0.89 2.18; H -1.36 -1.87 1.33; H 0.51 1.47 2.21; H -0.18 -0.05 2.70; C -2.20 -1.44 0.78; Si 1.63 2.36 -0.71; H -2.48 -2.09 -0.05; H -3.03 -1.25 1.45; O -3.37 1.94 0.98; Si -1.36 1.91 3.47; Si -4.60 1.10 0.33; O -0.80 3.46 3.31; O -1.29 1.15 4.96", "rates": {"25 °C": {"log10_prefactor_per_s": 14.6, "log10_rate_once_there_per_s": 12.7, "log10_rate_at_1_bar_per_s": -3.4, "its_range_over_the_methods": [-10.4, -3.4], "free_energy_of_reaction_eV": -2.66}, "400 °C": {"log10_prefactor_per_s": 14.1, "log10_rate_once_there_per_s": 13.3, "log10_rate_at_1_bar_per_s": 0.6, "its_range_over_the_methods": [-2.5, 0.6], "free_energy_of_reaction_eV": -2.05}, "900 °C": {"log10_prefactor_per_s": 14.0, "log10_rate_once_there_per_s": 13.6, "log10_rate_at_1_bar_per_s": 2.2, "its_range_over_the_methods": [0.4, 2.2], "free_energy_of_reaction_eV": -1.28}}}}], "run_times": ["r²SCAN+rVV10 relaxation of the film alone, in VASP, 3 runs (122 atoms): 182 to 243 s each on 16 vCPUs (AMD EPYC, Intel Xeon).", "a search for the reaction's paths with the learned potential PET-MAD and D3(BJ), 3 runs (128 atoms): 5,945 to 6,046 s each on 8 vCPUs (AMD EPYC, Intel Xeon).", "r²SCAN+rVV10 search for the saddle and its two sides, in VASP, with the learned potential PET-MAD choosing the steps, 5 runs (128 atoms): 1,781 to 2,942 s each on 16 vCPUs (AMD EPYC, Intel Xeon).", "r²SCAN+rVV10 relaxation of the products, in VASP, with the learned potential PET-MAD choosing the steps, 5 runs (128 atoms): 207 to 308 s each on 16 vCPUs (AMD EPYC, Intel Xeon).", "r²SCAN+rVV10 relaxation of the film once the gas is taken out, in VASP, with the learned potential PET-MAD choosing the steps, 5 runs (122 atoms): 218 to 337 s each on 16 vCPUs (AMD EPYC, Intel Xeon).", "a search for the molecule's other poses with the learned potential PET-MAD and D3(BJ), 5 runs (128 atoms): 113 to 202 s each on 4 vCPUs (AMD EPYC).", "single points in r²SCAN+rVV10, then rev-vdW-DF2, then r²SCAN, then PBE0-D3(BJ), in VASP, 19 runs (6 to 128 atoms): 226 to 1,617 s each on 16 vCPUs (AMD EPYC, Intel Xeon).", "r²SCAN+rVV10 vibrations of the reacting atoms, by finite differences, in VASP, 20 runs (122 to 128 atoms): 546 to 3,301 s each on 16 vCPUs (AMD EPYC, Intel Xeon).", "r²SCAN+rVV10 single points with no spin, opposed spins and as a triplet, in VASP, 10 runs (128 atoms): 573 to 1,558 s each on 16 vCPUs (AMD EPYC, Intel Xeon).", "r²SCAN+rVV10 relaxation of the intact molecule, in VASP, with the learned potential PET-MAD choosing the steps (128 atoms): 126 s on 16 vCPUs (AMD EPYC).", "r²SCAN+rVV10 relaxation and vibrations of the free gas, in VASP (6 atoms): 964 s on 16 vCPUs (AMD EPYC)."]}